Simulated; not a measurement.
{"formula": "Mg2ZnF6", "space_group": "Pnnm", "property": "refractive index and optical absorption", "method": {"name": "r²SCAN by independent particles, moved to HSE06's gap, without excitons, local fields, phonons or spin–orbit coupling", "program": "dft", "known_error": "In our tests on 54 crystals with direct gaps over 1.2 eV, it missed the refractive index measured below the gap by 3% on average, while Abbe numbers were about a quarter too high, and absorption near the edge was often only half the measured."}, "notes": ["The onsets rest on HSE06's gap, which is too narrow in such halides, and leave out excitons, which lower a real edge and so take back part of that error. In our tests on five, that gap lay from 1.5 eV under the measured edge of absorption to 0.3 above it.", "The remaining notes are on the crystal's structure and ground state.", "The gap of a halide in r²SCAN is typically 25 to 35% too narrow, by our tests."], "values": {"refractive_index_at_long_wavelengths": 1.4, "electronic_permittivity": 1.97, "refractive_index_at_589_nm": 1.41, "refractive_index_at_589_nm_by_polarisation": {"along a": 1.39, "along b": 1.42, "along c": 1.41}, "birefringence_at_long_wavelengths": 0.025, "birefringence_at_589_nm": 0.026, "abbe_number": 110, "onset_of_direct_absorption_at_1_per_μm_eV": 8.85, "onset_above_band_gap_eV": 0.96, "onset_of_direct_absorption_at_10_per_μm_eV": 9.49, "direct_absorption_at_589_nm_per_μm": 0, "efficiency_of_an_ideal_solar_cell_0.5_μm_thick_by_direct_absorption_percent": 0.0}, "structure": {"cell": {"a": 4.604, "b": 5.205, "c": 8.642}, "sites": [["Mg", "4e", 0, 0, 0.1838], ["Zn", "2c", 0, 0.5, 0], ["F", "4g", 0.2016, 0.1639, 0], ["F", "8h", 0.2352, 0.6731, 0.1721]], "relaxed_in": "r²SCAN", "starting_structure": "a calculated one from the Alexandria database"}, "ground_state": {"method": "r²SCAN", "program": "dft", "energy_above_hull_meV_per_atom": 45, "magnetic_order": "none"}, "notes_on_the_results": {"notes": ["Every transition is moved up by 1.75 eV, which makes the least direct gap 7.96 eV, as in HSE06. The band gap in HSE06 is 7.89 eV, and without phonons nothing is absorbed between the two.", "The transition across r²SCAN's least direct gap, at Γ, is forbidden or nearly so: its Kane energy 2|p|²/m is under 0.01 eV. The first transition at that point whose mean Kane energy is 1 eV or more lies 0.93 eV higher.", "Direct absorption that is under 1 per μm, but can still matter in a thick piece, begins at the least direct gap of 7.96 eV.", "Some polarisation reaches 1 per μm at 8.72 eV, and at 8.88 eV all of them do, a spread of 0.16 eV. By axis, it is first reached at 8.88 eV along a, 8.85 eV along b and 8.72 eV along c.", "Up to 15 eV, the mean ε₂, smoothed, has a peak of 1.1 at 12.0 eV."]}, "run_times": {"this_property": ["HSE06 single point with band energies (18 atoms, 24 k-points, bands at 4 k-points): 21 s on 16 vCPUs (AMD EPYC).", "r²SCAN single point with independent-particle optics, 2 runs (18 atoms, 72 k-points): 15 s (1 k-point for the optics, 35 empty bands) and 3.5 min (51 empty bands) on 4 vCPUs (AMD EPYC).", "Together these used 20 vCPU-minutes."]}}